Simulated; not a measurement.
{"formula": "Mg3Rh4Al", "space_group": "P4/mmm", "property": "electric field gradients and quadrupole couplings", "method": {"name": "r²SCAN", "program": "dft", "known_error": "In our tests on 74 crystals, 83 quadrupole couplings of various elements lay typically 10% from the measured ones, and within 25% four times in five, though small ones can be far off."}, "notes": ["The gradients are for atoms at rest. Vzz is the tensor's principal value of largest size. A coupling is the size of eQVzz/h, for the isotope's tabulated quadrupole moment Q (Stone, IAEA, INDC(NDS)-0833, 2021). A site's number counts its element's sites in the structure's order."], "values": {"sites": {"Mg1": {"Vzz_1e21_V_per_m2": 0.08, "asymmetry": 0.0, "isotope": "25Mg", "quadrupole_coupling_size_MHz": 0.377, "highest_NQR_line_MHz": 0.113}, "Mg2": {"Vzz_1e21_V_per_m2": 0.08, "asymmetry": 0.0, "isotope": "25Mg", "quadrupole_coupling_size_MHz": 0.397, "highest_NQR_line_MHz": 0.119}, "Rh1": {"Vzz_1e21_V_per_m2": 0.9, "asymmetry": 0.0}, "Rh2": {"Vzz_1e21_V_per_m2": -0.5, "asymmetry": 0.0}, "Al": {"Vzz_1e21_V_per_m2": -0.44, "asymmetry": 0.0, "Vzz_axis": "along c", "isotope": "27Al", "quadrupole_coupling_size_MHz": 1.57, "highest_NQR_line_MHz": 0.47}}}, "structure": {"cell": {"a": 3.043, "c": 12.368}, "sites": [["Mg", "1a", 0, 0, 0], ["Mg", "2g", 0, 0, 0.253], ["Rh", "2h", 0.5, 0.5, 0.1272], ["Rh", "2h", 0.5, 0.5, 0.3849], ["Al", "1b", 0, 0, 0.5]], "relaxed_in": "r²SCAN", "starting_structure": "a calculated one from the Alexandria database"}, "ground_state": {"method": "r²SCAN", "program": "dft", "energy_above_hull_meV_per_atom": 8, "magnetic_order": "none"}, "notes_on_the_results": {"notes": ["By Löwdin's projections, Al's p orbital along the axis of Vzz holds 0.84 electrons, and the two across it 0.72 each on average. These counts move charge from anions to cations, so they compare only between sites with like neighbours, and to about 0.03 electron. In our tests an imbalance of under 0.2 electron followed the gradient poorly.", "At Mg1, Mg2, Rh1 and Rh2, a coarser mesh of k-points may change the gradient by up to a quarter, or by 0.04 × 10²¹ V/m² where it is small.", "The remaining notes are on the crystal's structure and ground state.", "The crystal lies 8 meV per atom above another structure of this formula, one built by analogy with a form of Sc₃Rh₄Al, in space group R-3m."]}, "run_times": {"this_property": ["r²SCAN single point with electric field gradients (8 atoms, 3,528 k-points): 11 s on 16 vCPUs (AMD EPYC).", "r²SCAN single point with electric field gradients (8 atoms, 1,734 k-points): 22 s on 4 vCPUs (AMD EPYC).", "r²SCAN single point (8 atoms, 768 k-points): 21 s on 4 vCPUs (AMD EPYC).", "Together these used 5.8 vCPU-minutes."]}}